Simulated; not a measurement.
{"formula": "SrMg9Zn3", "space_group": "C2/m", "property": "plasma frequency and Fermi velocity", "method": {"name": "r²SCAN", "program": "The DFT code and BoltzTraP2 26.3.1", "known_error": "In our tests on 28 metals, its plasma frequencies missed the measured ones by 13% in the median and were mostly too high, most of all in the magnets Fe and FeSn, at 1.7 and 2.6 times the measured."}, "notes": ["BoltzTraP2 interpolated the bands from 4599 irreducible k-points. The sums over the Fermi surface are at 300 K, without spin–orbit coupling. The plasma frequency is Drude's, unscreened. All electrons are taken to have one mean free path λ, which isn't calculated. Correlations that make electrons heavier are left out."], "structure": {"cell": {"a": 5.617, "b": 14.251, "c": 7.538, "beta": 110.44}, "sites": [["Sr", "2a", 0, 0, 0], ["Mg", "2c", 0, 0, 0.5], ["Mg", "8j", 0.0978, 0.3883, 0.2145], ["Mg", "8j", 0.1668, 0.1794, 0.3437], ["Zn", "2d", 0, 0.5, 0.5], ["Zn", "4e", 0.25, 0.25, 0]], "relaxed_in": "r²SCAN", "starting_structure": "a calculated one from the Alexandria database"}, "values": {"plasma_frequency_eV": 4.71, "rms_fermi_velocity_1e5_m_per_s": 7.1, "resistivity_times_mean_free_path_1e-16_ohm_m2": 17.1, "lowest_plasma_frequency_eV": 4.23, "highest_plasma_frequency_eV": 5.39, "resistivity_times_mean_free_path_along_best_axis_1e-16_ohm_m2": 14.0, "resistivity_times_mean_free_path_along_worst_axis_1e-16_ohm_m2": 19.8}, "ground_state": {"method": "r²SCAN", "program": "dft", "energy_above_hull_meV_per_atom": 12, "magnetic_order": "none"}, "notes_on_the_results": {"notes": ["The plasma frequency is 5.39 eV at 5° from a, 4.42 at 5° from the normal to the ab plane and 4.23 along b, with a root mean square of 4.71. On their own k-mesh, these sums have 0.37 states per eV and atom at the Fermi level.", "The resistivity times λ is 14.0 × 10⁻¹⁶ Ω m² at 3° from a, 18.5 at 3° from the normal to the ab plane and 19.8 along b, with a harmonic mean of 17.1."]}, "run_times": {"this_property": ["r²SCAN single point with band energies, 10 runs (13 atoms, 192 k-points): from 16 s (bands at 97 k-points) to 58 s (bands at 2,300 k-points) on 16 vCPUs (AMD EPYC), summing to 5.1 min.", "BoltzTraP2, band interpolation and Boltzmann transport, 4 runs (13 atoms, 7 bands): from 6 s (97 irreducible k-points) to 22 s (1,646 irreducible k-points) on 4 vCPUs (AMD EPYC), summing to 43 s.", "BoltzTraP2, band interpolation and Boltzmann transport (13 atoms, 7 bands, 4,599 irreducible k-points): 50 s on 32 vCPUs (AMD EPYC).", "Together these used 1.8 vCPU-hours."]}}